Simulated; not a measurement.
{"formula": "Sc2NiRh5B2", "space_group": "P4/mbm", "property": "magnetic ground state among collinear orders", "method": {"name": "r²SCAN", "program": "dft", "known_error": "On metals of V to Ni other than oxides and halides in our tests, it told rightly whether a magnet has a net moment or is an antiferromagnet in 82 of 96, made strong magnets' net moments 14% too large on average, and gave moments to 13 of 22 that have no magnetic order. Its competing phases and elements may have used any of our builds. Put on one zero, their energies agreed within 0.13 meV per atom in nine of ten, but about one magnetic run in fifty ended in another state."}, "notes": ["The moments are spins alone, and a site's is that within a sphere whose radius is about 0.4 of its atom's shortest bond.", "A label such as Rh1 counts that element's sites, in the structure's order.", "Moments that are too large can reverse the polarisation's sign, as they do in iron.", "In our tests r²SCAN made most magnetic metals' net moments too large, a few by over half. A weak moment can be several times too large, and even a large one may not be real."], "caution": "Some of these results are doubtful; see the notes after them.", "structure": {"cell": {"a": 9.222, "c": 3.036}, "sites": [["Sc", "4g", 0.1755, 0.6755, 0], ["Ni", "2a", 0, 0, 0], ["Rh", "2c", 0, 0.5, 0.5], ["Rh", "8j", 0.0707, 0.2152, 0.5], ["B", "4g", 0.3738, 0.8738, 0]], "relaxed_in": "r²SCAN", "starting_structure": "a calculated one from the Alexandria database"}, "values": {"magnetic_order": "ferromagnetic", "kind_of_order_is_decided_in_this_method": true, "net_moment_μB_per_formula_unit": 1.68, "magnetisation_T": 0.15, "site_moments_μB": {"Sc": -0.05, "Ni": 1.0, "Rh1": 0.08, "Rh2": 0.22}, "spin_polarisation_at_fermi_level_percent": -8, "list_of_orders": [{"order": "parallel spins", "energy_meV_per_magnetic_atom": 0}, {"order": "spins opposed in none of the Ni–Ni pairs at 3.04 Å and half at 6.52 Å", "energy_meV_per_magnetic_atom": 26}, {"order": "spins opposed in none of the Ni–Ni pairs at 3.04 Å and all at 6.52 Å", "energy_meV_per_magnetic_atom": 36}, {"order": "spins opposed in half of the Ni–Ni pairs at 3.04 Å and none at 6.52 Å", "energy_meV_per_magnetic_atom": 40}, {"order": "spins opposed in all of the Ni–Ni pairs at 3.04 Å and none at 6.52 Å", "energy_meV_per_magnetic_atom": 70}]}, "ground_state": {"method": "r²SCAN", "program": "dft", "energy_above_hull_meV_per_atom": 24}, "notes_on_the_results": {"notes": ["By their coarse meshes of k-points, the list's energies can be several meV off.", "The polarisation is averaged over about 0.1 eV, and is negative since it favours the minority spin.", "This is the lowest state found from eight collinear starts. The list's distances and energies, per Ni, are from rougher runs with fewer k-points, on the structure relaxed from parallel spins. With the full k-points, and relaxed only where that promised a gain, the best other state lies 25 meV per Ni higher. The list leaves out further states, from +97 up."]}}